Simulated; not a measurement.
{"formula": "LaAu2Ge2", "space_group": "I4/mmm", "property": "orbital make-up of the electronic states", "method": {"name": "r²SCAN, with Löwdin's projections of the states", "program": "our DFT code", "known_error": "In our tests on 61 crystals, our DFT code and VASP agreed within 0.05 eV on a centre and 1 point on a share nine times in ten, but another choice of orbitals often changes a share by 10 to 60% of itself, and typically moves a centre by 0.1 eV, or by 0.3 for an early metal's d and 0.7 for a metal's p."}, "notes": ["Our DFT code projects the states on free atoms' orbitals, made orthogonal by Löwdin's method, and our own script averages over energy, so counts and shares are approximate.", "A shell's centre is the mean energy of the middle 80% of its filled states, over all its element's atoms, and its marks are the means around their 10% and 90% points. Its count includes its share of the bonds, so a formally empty shell has one too.", "Energies are from the Fermi level, and states are counted down to −12 eV, or −17 for La 5d, Ge 4s and Ge 4p. A shell may have gaps between its marks, so its centre is a mean and needn't be a level. Weight in a distant band can pull a mark far out, and the centre too.", "Densities of states are of both spins, and are converged to about 5%, except beside narrow peaks and in dips. Those at the Fermi level are averaged over about 0.1 eV, so beside a steep edge they take in its tail.", "The rest of the states lies in shells that aren't named, such as most elements' outer s, or in no orbital, as between the atoms. Most metals' empty p shells aren't projected on, so their neighbours' counts and shares take in part of that weight.", "The d shell of La is wide enough to take in part of the neighbours' states, so its weight in the filled states and at the Fermi level can be too high.", "The f shell of La is empty in the free atom, so its count is mixed in from other states, and its weight in the filled states and at the Fermi level depends much on the projection.", "These states are calculated without spin–orbit coupling, which would split Au 5d."], "values": {"filled_shells": {"La 5d": {"electrons_per_atom": 2.1, "centre_eV": -2.77, "lower_mark_eV": -8.2, "upper_mark_eV": -0.5}, "La 4f": {"electrons_per_atom": 0.2, "centre_eV": -1.94, "lower_mark_eV": -5.9, "upper_mark_eV": -0.2}, "Au 5d": {"electrons_per_atom": 9.6, "centre_eV": -5.19, "lower_mark_eV": -6.5, "upper_mark_eV": -3.4}, "Ge 4s": {"electrons_per_atom": 1.4, "centre_eV": -9.11, "lower_mark_eV": -11.1, "upper_mark_eV": -2.5}, "Ge 4p": {"electrons_per_atom": 3.0, "centre_eV": -3.71, "lower_mark_eV": -7.2, "upper_mark_eV": -0.9}}, "states_at_the_fermi_level_per_eV_per_atom": 0.27, "mean_states_per_eV_per_atom_in_ranges_from_the_fermi_level": {"−1.5 to 0 eV": 0.41, "−0.3 to 0 eV": 0.3, "0 to 0.3 eV": 0.26, "0 to 1.5 eV": 0.41}, "shares_at_the_fermi_level_percent": {"Ge 4p": 37, "La 5d": 28, "Au 5d": 12, "La 4f": 8, "Ge 4s": 5, "the rest": 11}, "states_at_the_fermi_level_per_eV_per_atom_of_its_element": {"La 5d": 0.37, "La 4f": 0.11, "Au 5d": 0.08, "Ge 4s": 0.034, "Ge 4p": 0.25}}, "structure": {"cell": {"a": 4.469, "c": 10.49}, "sites": [["La", "2a", 0, 0, 0], ["Au", "4d", 0, 0.5, 0.25], ["Ge", "4e", 0, 0, 0.3825]], "relaxed_in": "r²SCAN", "starting_structure": "a calculated one from the Alexandria database"}, "ground_state": {"method": "r²SCAN", "program": "our DFT code", "energy_above_hull_meV_per_atom": 0, "magnetic_order": "none"}, "notes_on_the_results": {"notes": ["Within 1.5 eV of the Fermi level the density of states, per eV and atom and averaged over about 0.1 eV, is highest (0.95) at the upper end of that range. Within 1.5 eV of the Fermi level it is lowest (0.20) at +0.40 eV."]}, "run_times": {"this_property": ["Our DFT code, r²SCAN single point with density of states (5 atoms, 9×9×9 k-mesh, 16×16×16 k-mesh for the density of states): 51 s on 4 vCPUs (AMD EPYC)."]}}